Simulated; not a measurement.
{"fragment": "PO", "formula": "PO", "face": "Mo₃Si(110)", "about": "Part of a survey of atoms and small clusters of C, B, Si and P, some with N or O, which a precursor or co-reactant might leave in the thermal atomic layer deposition of Mo3Si on itself. The slab was cut from the crystal at rev-vdW-DF2's lattice (a = 4.891 Å), and is 6.7 Å thick, with its lowest 44% of atoms held and Si outermost. In rev-vdW-DF2 it had the lowest surface energy of 15 endings of 5 low-index faces that aren't polar, each in its smallest cell, at chemical potentials midway between those of the film's equilibria with its two neighbouring solids. In rev-vdW-DF2's tests of this slab with Cl, CO and an adatom, a finer k-mesh than the energies' moved an energy of adsorption by up to 0.008 eV (0.5%), a wider cell (where the site was the same) by 0.005 eV (0.3%), and more held layers by 0.05 eV (3.1%), where the percentages are of those energies' mean size.", "method": "Plane-wave PAW DFT. rev-vdW-DF2 made the structures and vibrations, from starts that learned potentials proposed, and r²SCAN+rVV10, optB88-vdW and RPBE are single points on those structures. optB88-vdW is close kin to rev-vdW-DF2, so their agreement shows little, and RPBE has no dispersion, so it binds large fragments too weakly. A star marks what is adsorbed. Each fragment is alone in its cell on a clean face, where a film that grows is crowded and rough. Energies are electronic, with no zero-point energy unless they say so. The slab is Mo48Si24, with its lowest 32 atoms held, in a cell of 1.35 nm² by 22.5 Å, with a dipole correction. Its k-mesh is 2×2 shifted for structures and 3×3 shifted for energies, which are extrapolated from a Gaussian smearing of 0.2 eV. Each energy had a search for lower electronic states. rev-vdW-DF2's also tested for a magnet, and the other methods have spin only where it found one. Free molecules and solids were relaxed in rev-vdW-DF2 too, in cells and meshes of their own, and each method has one cutoff for them and the slab. Atoms count as bonded within 1.22 times the sum of their covalent radii plus 0.1 Å, and hollows of different stacking aren't told apart. Wavenumbers are with the slab held still, so by the reduced mass the stretch of a bond to one of its atoms is too low, by up to about half where that atom is much the lighter.", "search": "The learned potential PET-MAD relaxed 40 starts, which were made by docking it at random sites. It then tried 16 changes to the lowest. Another learned potential relaxed 48 more starts. DFT relaxed 5 of the proposed structures.", "known_errors": ["Against 9 binding energies of H, O and small molecules on Ru, Rh and Ir, derived from measurements, the mean absolute error was 0.33 eV (29% of the mean size) in rev-vdW-DF2, 0.49 (43%) in r²SCAN+rVV10, 0.33 (29%) in optB88-vdW and 0.29 (25%) in RPBE. In rev-vdW-DF2, all of them were too strong. RPBE's error is mostly that of NH₃ and two alkanes, which it binds too weakly or not at all. In rev-vdW-DF2, 7 differences between them of over 0.2 eV (0.61 on average) were 25% off, and 100% had the right sign. So rev-vdW-DF2 missed our pass mark (0.2 eV and 25%, with differences under 50% off and 85% right in sign). Trends between faces are barely tested. No measured case had a halogen, a precursor or a large ligand, or was on Mo or a compound.", "No measured case had B, Si, P, a bare cluster or a C–C scission, and the error in an energy of formation grows with each atom.", "A random 75 early fragments were searched again, about three times as hard and from another seed. In rev-vdW-DF2 that found a state over 0.1 eV lower (3% of a mean formation energy) in 6 of them, by at most 0.8 eV. The larger ones among them had had about 50 to 65 starts on PET-MAD, where later ones have 112."], "first_starts_that_became_something_else_on_PET-MAD": {"O* + P*": 3}, "formation_energy_eV": {"reaction": "H2O(g) + PH3(g) → PO* + 2.5 H2(g)", "rev-vdW-DF2": -1.22, "r²SCAN+rVV10": -1.08, "optB88-vdW": -1.27, "RPBE": -0.53, "range": "0.74 eV, 72% of their mean size (0.19 eV without RPBE)", "signs": "agree"}, "in_rev-vdW-DF2": {"bonded": "O to 1 Mo; P to 2 Mo and 1 Si", "bonds_to_the_slab_Å": {"O1–Mo(s)": [2.0], "P2–Si(s)": [2.26], "P2–Mo(s)": [2.53, 2.73]}, "own_bonds_Å": {"O1–P2": 1.66}, "bader_charge_e": -1.0, "bader_charges_e": {"O1": -1.25, "P2": 0.25}, "work_function_eV": {"clean": 4.7, "with_it": 4.92}, "d_band_centre_of_the_bonded_atoms_when_clean_eV": -0.28, "largest_move_of_a_slab_atom_Å": 0.22, "wavenumbers_cm-1": "161 181 263 310 419 708", "poses_and_their_eV_above_it_on_the_structures_mesh": [["O to 1 Mo; P to 2 Mo and 1 Si", 0.0], ["O to 1 Si; P to 3 Mo and 2 Si", 0.06], ["O to 1 Si; P to 2 Mo and 2 Si", 0.07], ["O to 1 Mo and 1 Si; P to 2 Mo and 2 Si", 0.21], ["P to 2 Mo and 2 Si", 0.48]], "structure_Å": "O1 0.00 0.00 1.55; P2 -1.55 0.57 1.56; Mo(s) 0.27 0.13 -0.44; Mo(s) -2.83 -0.16 -0.50; Si(s) -1.40 2.24 0.03"}, "run_times": ["a search for a fragment's poses with the learned potential PET-MAD (74 atoms): 117 s on 16 vCPUs (AMD EPYC).", "relaxations with a learned potential, and not DFT (74 atoms): 4 s on one shared H100.", "rev-vdW-DF2 relaxation of a slab, 6 runs (72 to 74 atoms): 31 to 87 s each on 16 vCPUs (AMD EPYC).", "rev-vdW-DF2 single point on a slab, with a search for lower electronic states, 4 runs (72 to 74 atoms): 19 to 586 s each on 16 vCPUs (AMD EPYC, Intel Xeon).", "r²SCAN+rVV10 single point on a slab, with a search for lower electronic states, 2 runs (72 to 74 atoms): 95 to 161 s each on 16 vCPUs (AMD EPYC).", "optB88-vdW single point on a slab, with a search for lower electronic states, 2 runs (72 to 74 atoms): 30 to 62 s each on 16 vCPUs (AMD EPYC, Intel Xeon).", "RPBE single point on a slab, with a search for lower electronic states, 2 runs (72 to 74 atoms): 39 to 40 s each on 16 vCPUs (AMD EPYC).", "rev-vdW-DF2 force constants of an adsorbate by finite differences in the DFT code (74 atoms): 367 s on 16 vCPUs (Intel Xeon)."]}